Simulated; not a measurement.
{"material": "amorphous Si₉₄Zr₆ oxynitride with 28% N", "family": "silicate glasses and oxynitrides", "design": {"base": "Si", "second": "Zr", "second_percent": 6, "third": null, "third_percent": 0, "fourth": null, "fourth_percent": 0, "nitrogen": 28}, "nominal_atomic_percent": {"N": 17.83, "O": 45.86, "Si": 34.13, "Zr": 2.18}, "method": "One cell of this glass, which learned potentials quenched from the melt and DFT then relaxed. One cell's values scatter about the glass's. Springs kept the hot anions from pairing. So fast a quench leaves more disorder than a real glass has, and the composition may really crystallise or unmix. VASP then calculated the cells in r²SCAN+rVV10 at one k-point, without spin. A cell counts as relaxed if no force is over 0.15 eV/Å. A learned potential proposes how the ions follow a strain or a field, and directions in which it slides are pinned. That can leave one cell's modulus a fifth too high. The moduli are Voigt's averages, an upper bound. Neighbours are counted within 1.32 times the cation's usual distance to its three nearest anions, and their means are over the cations. The mean bond length averages each kind of bond's median. The formation energy is from the elements' crystals and molecules, whose runs had their own cutoff and k-meshes, with no correction. The electrons' responses are plain r²SCAN's. The spectrum is of independent electrons on a finer mesh, with the empty bands raised by HSE06's shift. Tauc's line is fitted where α is 30,000 to 200,000 per cm, and no gap is given where it ends well below the cells' lowest transitions. The index is at 633 nm, from ε∞ in a finite field, with that spectrum's dispersion.", "check_against_measurements": {"summary": "Against measurements on dense films and bulk glasses of oxides and oxynitrides, this method's mean error, and its root-mean-square error in a change, were: density 1% low and 5% (45 cases); Young's modulus 18% low and 21% (29 cases); index 1% high and 3% (34 cases); dielectric constant κ 3% low and 37% (76 cases); Tauc gap 13% low and 23% (31 cases, and 1 with no value). Over amorphous materials of all sorts, they were 1% high and 2% for 50 bond lengths, and 1% high and 13% for 53 coordination numbers. No formation energy or thermal conductivity was compared.", "properties": {"density": {"bar": "met", "least_change_taken_as_resolved": "12%"}, "Young's modulus": {"bar": "missed, with an error in a change of 21% (23% among films), against a bar of 11% and 64% for predicting no change", "least_change_taken_as_resolved": "26%"}, "refractive index": {"bar": "missed, with an error in a change of 4.1% among films, against a bar of 3.5% and 19% for predicting no change", "least_change_taken_as_resolved": "7%"}, "dielectric constant κ": {"bar": "missed, with an error in a change of 37% (45% among films), against a bar of 15% and 90% for predicting no change", "least_change_taken_as_resolved": "57%"}, "Tauc gap": {"bar": "missed, with an error in a change of 23%, against a bar of 9% and 39% for predicting no change", "least_change_taken_as_resolved": "26%"}, "mean bond length": {"bar": "missed, with an error in a change of 2.7% among films, against a bar of 2% and 22% for predicting no change", "least_change_taken_as_resolved": "4%"}, "mean coordination number": {"bar": "missed, with an error in a change of 13% (15% among films), against a bar of 10% and 69% for predicting no change", "least_change_taken_as_resolved": "17%"}}}, "atoms_in_the_cell": {"N": 18, "O": 45, "Si": 34, "Zr": 2}, "density_g_per_cm3": 2.599, "youngs_modulus_gpa": 102.95, "mean_coordination": 4.028, "mean_bond_length_angstrom": 1.691, "formation_energy_ev_per_atom": -2.325, "bulk_modulus_gpa": 59.578, "shear_modulus_gpa": 42.471, "failures": [], "structure_from_the_learned_potential": {"cubic_cell_side_angstrom": 11.045, "positions_angstrom": {"N": [[9.742, 5.079, 4.355], [6.628, 0.394, 1.411], [0.924, 10.849, 1.696], [3.809, 2.19, 7.799], [5.636, 0.486, 6.777], [3.058, 5.105, 3.179], [6.082, 2.991, 8.456], [9.25, 7.529, 3.02], [8.751, 7.147, 11.012], [0.792, 6.034, 2.772], [7.518, 4.698, 5.443], [4.379, 9.185, 5.521], [3.204, 4.772, 7.496], [5.254, 0.246, 3.878], [0.737, 3.943, 8.711], [1.354, 9.473, 4.62], [5.473, 0.467, 9.634], [2.708, 6.78, 0.961]], "O": [[4.822, 7.753, 10.93], [8.466, 5.297, 1.817], [10.115, 9.995, 2.997], [3.534, 0.688, 1.783], [5.379, 9.264, 2.078], [1.871, 4.19, 0.996], [0.067, 7.179, 5.053], [8.929, 3.021, 8.886], [1.672, 6.559, 8.027], [2.614, 8.13, 9.509], [8.881, 8.638, 8.689], [9.632, 5.442, 9.294], [11.04, 7.629, 9.702], [1.219, 2.895, 5.63], [7.531, 2.156, 10.848], [6.738, 8.449, 6.951], [6.765, 9.357, 10.899], [9.313, 0.848, 1.386], [8.822, 6.817, 6.591], [5.833, 4.882, 3.521], [2.827, 1.42, 4.2], [4.538, 4.674, 1.048], [0.898, 9.853, 9.312], [9.837, 9.572, 0.145], [6.823, 7.286, 1.683], [3.008, 5.162, 9.954], [0.986, 1.04, 8.091], [7.55, 9.755, 3.567], [0.941, 3.092, 3.091], [2.99, 9.463, 0.685], [7.347, 4.641, 10.322], [5.04, 4.085, 5.998], [7.826, 2.519, 2.573], [4.608, 2.78, 2.883], [0.309, 0.843, 4.194], [10.818, 0.818, 10.45], [0.663, 8.662, 7.184], [9.871, 4.396, 6.911], [2.313, 0.655, 10.486], [7.314, 6.607, 8.725], [4.377, 7.284, 7.548], [5.548, 6.694, 5.356], [9.651, 9.213, 5.309], [2.644, 7.198, 5.689], [3.072, 7.98, 3.312]], "Si": [[4.658, 3.644, 7.542], [2.868, 8.574, 4.806], [1.966, 5.064, 8.746], [10.462, 10.981, 0.722], [7.875, 1.569, 1.283], [1.014, 0.362, 9.528], [10.495, 6.443, 3.744], [1.523, 4.474, 2.567], [1.126, 8.334, 8.777], [1.321, 2.077, 4.288], [5.092, 10.768, 5.513], [0.559, 10.512, 3.374], [3.221, 8.06, 10.991], [9.035, 9.087, 3.767], [7.983, 7.677, 7.705], [10.077, 4.125, 8.487], [2.443, 10.961, 0.88], [6.268, 10.434, 2.768], [5.95, 8.345, 0.855], [5.288, 1.322, 8.21], [3.064, 6.458, 7.067], [4.513, 4.365, 2.65], [9.643, 8.336, 10.15], [2.428, 6.677, 2.632], [4.073, 1.299, 3.167], [9.015, 5.313, 5.904], [0.139, 8.67, 5.665], [6.242, 10.898, 10.859], [5.957, 5.134, 5.207], [5.308, 7.944, 6.379], [8.219, 5.928, 9.904], [8.405, 6.895, 1.622], [7.42, 3.187, 9.558], [3.072, 5.176, 0.488]], "Zr": [[8.057, 4.265, 3.41], [1.864, 2.623, 7.436]]}}, "structure_relaxed_by_dft": {"cubic_cell_side_angstrom": 11.045, "positions_angstrom": {"N": [[9.765, 5.094, 4.375], [6.62, 0.402, 1.405], [0.934, 10.86, 1.699], [3.799, 2.195, 7.81], [5.599, 0.521, 6.77], [3.062, 5.121, 3.175], [6.061, 2.986, 8.474], [9.237, 7.529, 3.025], [8.742, 7.137, 11.02], [0.792, 6.038, 2.756], [7.531, 4.746, 5.46], [4.379, 9.19, 5.525], [3.199, 4.773, 7.493], [5.245, 0.247, 3.867], [0.742, 3.929, 8.726], [1.368, 9.499, 4.634], [5.446, 0.427, 9.621], [2.714, 6.779, 0.943]], "O": [[4.832, 7.757, 10.914], [8.48, 5.284, 1.841], [10.128, 9.979, 2.981], [3.558, 0.693, 1.752], [5.377, 9.259, 2.069], [1.903, 4.172, 1.002], [0.084, 7.206, 5.03], [8.927, 3.022, 8.877], [1.659, 6.552, 8.026], [2.618, 8.117, 9.496], [8.877, 8.643, 8.714], [9.642, 5.435, 9.318], [11.041, 7.624, 9.716], [1.235, 2.9, 5.625], [7.542, 2.125, 10.827], [6.741, 8.45, 6.957], [6.779, 9.362, 10.908], [9.302, 0.835, 1.402], [8.856, 6.847, 6.606], [5.84, 4.882, 3.535], [2.797, 1.385, 4.165], [4.561, 4.69, 1.059], [0.902, 9.844, 9.317], [9.844, 9.555, 0.174], [6.811, 7.261, 1.677], [3.024, 5.135, 9.945], [0.956, 1.028, 8.086], [7.55, 9.763, 3.564], [0.936, 3.093, 3.085], [2.994, 9.469, 0.665], [7.348, 4.626, 10.332], [5.045, 4.101, 6.005], [7.809, 2.527, 2.561], [4.585, 2.787, 2.895], [0.273, 0.85, 4.198], [10.797, 0.801, 10.457], [0.673, 8.66, 7.182], [9.891, 4.415, 6.921], [2.297, 0.672, 10.478], [7.326, 6.587, 8.718], [4.376, 7.273, 7.547], [5.547, 6.711, 5.347], [9.656, 9.233, 5.304], [2.645, 7.196, 5.682], [3.057, 7.997, 3.301]], "Si": [[4.65, 3.649, 7.54], [2.868, 8.58, 4.806], [1.965, 5.058, 8.746], [10.459, 10.971, 0.746], [7.872, 1.569, 1.282], [0.994, 0.354, 9.531], [10.501, 6.449, 3.736], [1.527, 4.477, 2.568], [1.124, 8.323, 8.775], [1.305, 2.072, 4.281], [5.077, 10.783, 5.507], [0.562, 10.516, 3.381], [3.23, 8.061, 10.979], [9.035, 9.09, 3.764], [7.99, 7.684, 7.716], [10.083, 4.125, 8.495], [2.447, 10.969, 0.869], [6.266, 10.433, 2.759], [5.956, 8.338, 0.85], [5.269, 1.321, 8.227], [3.057, 6.454, 7.059], [4.521, 4.375, 2.665], [9.642, 8.328, 10.17], [2.423, 6.689, 2.618], [4.068, 1.295, 3.153], [9.036, 5.34, 5.917], [0.142, 8.688, 5.662], [6.245, 10.904, 10.854], [5.969, 5.151, 5.215], [5.308, 7.951, 6.384], [8.219, 5.915, 9.916], [8.399, 6.884, 1.633], [7.418, 3.179, 9.554], [3.092, 5.171, 0.48]], "Zr": [[8.085, 4.257, 3.44], [1.849, 2.6, 7.441]]}}, "run_times": ["melt and quench on the learned potential PET-MAD-S 1.6 (with VASP's single points, to correct its pressure), 6 runs (99 to 102 atoms): 3,388 to 11,567 s each on 4 vCPUs (AMD EPYC, Intel Xeon).", "r²SCAN+rVV10 relaxation in VASP, 6 runs (99 to 102 atoms): 257 to 473 s each on 16 vCPUs (AMD EPYC, Intel Xeon).", "r²SCAN response to a field in VASP, 4 runs (99 to 102 atoms): 984 to 2,147 s each on 16 vCPUs (AMD EPYC, Intel Xeon).", "r²SCAN+rVV10 force constants in VASP, 4 runs (99 to 102 atoms): 318 to 762 s each on 16 vCPUs (AMD EPYC, Intel Xeon).", "r²SCAN+rVV10 elastic constants in VASP, 6 runs (99 to 102 atoms): 674 to 1,005 s each on 16 vCPUs (AMD EPYC, Intel Xeon).", "HSE06 levels in VASP, 4 runs (99 to 102 atoms): 102 to 208 s each on 16 vCPUs (AMD EPYC).", "r²SCAN optical spectrum in VASP, 4 runs (99 to 102 atoms): 358 to 805 s each on 16 vCPUs (AMD EPYC, Intel Xeon).", "r²SCAN response to a field in VASP (again, by damped steps, as the Born charges had missed their sum rule), 2 runs (99 to 102 atoms): 994 to 1,548 s each on 16 vCPUs (AMD EPYC, Intel Xeon)."]}